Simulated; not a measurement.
{"formula": "Cu2O", "space_group": "Fd-3m", "property": "relaxed structure and formation energy", "method": {"name": "r²SCAN", "program": "dft", "known_error": "On oxides and halides in our tests, it missed measured formation enthalpies by 0.07 eV per atom and volumes by 1% on average. Its competing phases and elements may have used one too. Put on one zero, their energies agreed within 0.13 meV per atom in nine of ten, but about one magnetic run in fifty ended in another state."}, "notes": ["A learned potential took the relaxation's first steps, and DFT finished it. No distortion of lower symmetry was looked for, except any that an order of spins or orbitals brings, so the crystal may be unstable against one.", "The hull is built from a list of measured and predicted phases of these elements, in the same method. Most of those were relaxed by a learned potential and then loosely by DFT, which in a few left the potential's cell as it was.", "In our tests the cohesive energies of 22 transition metals missed by 0.4 eV per atom on average, and a compound carries its elements' errors in proportion.", "The formation energy is relative to fcc Cu and O₂ molecules.", "r²SCAN binds monovalent Cu in oxides too weakly against divalent Cu and the metal, by about 0.1 eV for each Cu atom in our test against measurement. So it makes Cu₂O unstable against CuO and Cu, though the real one is stable.", "r²SCAN puts Cu's and Ag's filled d levels too high, so such a compound's gap is typically 0.8 to 1.5 eV too narrow, and can close."], "caution": "Some of these results are doubtful; see the notes after them.", "values": {"formation_energy_eV_per_atom": -0.272, "energy_above_hull_meV_per_atom": 241, "cohesive_energy_eV_per_atom": 3.82, "band_gap_eV": 1.28, "gap_is_direct": true, "least_direct_gap_eV": 1.28, "density_g_per_cm3": 3.24, "volume_Å3_per_atom": 24.47, "magnetic_order": "none", "dimensions_of_bonding": 3, "is_polar": false, "nearest_neighbours_Å": {"Cu–O": 1.81}, "neighbours": {"Cu": "2 O at 1.81 Å (180° apart)", "O": "4 Cu at 1.81 Å [OCu₄ tetrahedron]"}, "shortest_distances_of_other_pairs_Å": {"Cu–Cu": 2.96}, "lowest_mixture_of_other_formulas": [{"formula": "CuO", "space_group": "C2/c", "share_of_atoms": 0.667, "formation_energy_eV_per_atom": -0.771, "structure_is_from": "the Materials Project"}, {"formula": "Cu", "share_of_atoms": 0.333}], "energy_above_that_mixture_meV_per_atom": 241}, "measured": ["Measured on Cu2O (cubic): band gap 2.17 eV (0 K, direct).", "Measured on Cu2O (Pn-3m): band gap 2.1 eV (direct).", "Measured on Cu2O (Pn-3m): band gap 2.0 eV (0 K).", "Measured on Cu2O (cuprite, Pn-3m): band gap 2.1 eV.", "Measured on Cu2O (phase not stated): band gap 2.17 eV (single crystal, 77 K, optical absorption).", "Measured on Cu2O (Pn-3m): band gap 2.2 eV (direct).", "Measured on Cu2O (Pn-3m): cohesive energy 3.77 eV per atom (heats of formation).", "Measured on Cu2O (Pn-3m): cohesive energy 1094.4 kJ/mol (298 K).", "Measured on Cu2O (Pn-3m): cohesive energy 3.7721 eV per atom (0 K).", "Measured on Cu2O (Cu2O type, Pn-3m): density 6.1 g/cm³ (293 K, X-ray density).", "Measured on Cu2O (Pn-3m): density 6.1 g/cm³.", "Measured on Cu2O (Pn-3m): density 6 g/cm³ (293 to 298 K).", "Measured on Cu2O (cuprite, Pn-3m): formation enthalpy -170.7 kJ/mol (298.15 K).", "Measured on Cu2O (cuprite, Pn-3m): formation enthalpy -168.6 kJ/mol, or -0.5825 eV/atom (298 K).", "Measured on Cu2O (Pn-3m): volume 12.96 Å³/atom (diffraction)."], "structure": {"origin_choice": 2, "cell": {"a": 8.374}, "sites": [["Cu", "16c", 0, 0, 0], ["O", "8a", 0.125, 0.125, 0.125]], "relaxed_in": "r²SCAN", "before_relaxation": {"source": "a calculated one from the Open Quantum Materials Database", "space_group": "Fd-3m", "origin_choice": 2, "cell": {"a": 8.355}, "sites": [["Cu", "16c", 0, 0, 0], ["O", "8a", 0.125, 0.125, 0.125]]}}, "notes_on_the_results": {"notes": ["In a separate calculation of its elastic constants at 0 K, a strain lowered the structure's energy, so it came out mechanically unstable. These values are for it undistorted.", "Another structure of this formula, a measured one (COD 9007497) in space group Pn-3m, lies 215 meV per atom below the crystal. That structure has a formation energy of −0.487 eV per atom and 12.7 Å³ per atom, and is listed with 6 atoms in its primitive cell. On its own mesh of k-points, that structure's gap is 0.8 eV in r²SCAN (a full calculation, which looks between those k-points, may find it up to 1 eV narrower, or closed).", "No moments survive from a start with parallel spins.", "The band gap is direct, at Γ."]}, "run_times": {"relaxation_and_ground_state": ["The learned potential PET-MAD, first guess at the structure, which DFT may not use (6 atoms): 17 s on 4 vCPUs (Intel Xeon).", "r²SCAN single point, 2 runs (6 atoms): 5 s (4×4×4 k-mesh, spin-polarised) and 6 s (7×7×7 k-mesh) on 4 vCPUs (AMD EPYC).", "r²SCAN relaxation (6 atoms, 4×4×4 k-mesh, 4 steps): 6 s on 4 vCPUs (AMD EPYC).", "r²SCAN single point with band energies, 2 runs (6 atoms, 4×4×4 k-mesh): 4 s (bands at 2 k-points) and 6 s (bands at 32 k-points) on 4 vCPUs (AMD EPYC).", "Together these used 2.9 vCPU-minutes."]}}